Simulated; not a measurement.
{"formula": "Ba2PtAuAl4", "space_group": "Amm2", "property": "orbital make-up of the electronic states", "method": {"name": "r²SCAN, with Löwdin's projections of the states", "program": "our DFT code", "known_error": "In our tests on 61 crystals, our DFT code and VASP agreed within 0.05 eV on a centre and 1 point on a share nine times in ten, but another choice of orbitals often changes a share by 10 to 60% of itself, and typically moves a centre by 0.1 eV, or by 0.3 for an early metal's d and 0.7 for a metal's p."}, "notes": ["Our DFT code projects the states on free atoms' orbitals, made orthogonal by Löwdin's method, and our own script averages over energy, so counts and shares are approximate.", "A shell's centre is the mean energy of the middle 80% of its filled states, over all its element's atoms, and its marks are the means around their 10% and 90% points. Its count includes its share of the bonds, so a formally empty shell has one too.", "Energies are from the Fermi level, and states are counted down to −12 eV, or −17 for Ba 5p and Al 3p. A shell may have gaps between its marks, so its centre is a mean and needn't be a level. Weight in a distant band can pull a mark far out, and the centre too.", "Densities of states are of both spins, and are converged to about 5%, except beside narrow peaks and in dips. Those at the Fermi level are averaged over about 0.1 eV, so beside a steep edge they take in its tail.", "The rest of the states lies in shells that aren't named, such as most elements' outer s, or in no orbital, as between the atoms. Most metals' empty p shells aren't projected on, so their neighbours' counts and shares take in part of that weight.", "The empty d shell of Ba is projected on for the shares, and not for the counts.", "The d shell of Ba is wide enough to take in part of the neighbours' states, so its weight at the Fermi level can be too high.", "These states are calculated without spin–orbit coupling, which would split Au 5d, Ba 5p and Pt 5d."], "structure": {"cell": {"a": 7.402, "b": 4.292, "c": 12.562}, "sites": [["Ba", "2a", 0, 0, 0], ["Ba", "2b", 0.5, 0, 0.0874], ["Pt", "2a", 0, 0, 0.2648], ["Au", "2b", 0.5, 0, 0.8178], ["Al", "4c", 0.1815, 0, 0.7302], ["Al", "4c", 0.3061, 0, 0.3564]], "relaxed_in": "r²SCAN", "starting_structure": "a calculated one from the Open Quantum Materials Database"}, "values": {"filled_shells": {"Ba 5p": {"electrons_per_atom": 6.0, "centre_eV": -13.87, "lower_mark_eV": -14.2, "upper_mark_eV": -13.4}, "Pt 5d": {"electrons_per_atom": 9.1, "centre_eV": -3.95, "lower_mark_eV": -5.4, "upper_mark_eV": -2.5}, "Au 5d": {"electrons_per_atom": 9.6, "centre_eV": -5.69, "lower_mark_eV": -6.7, "upper_mark_eV": -4.6}, "Al 3p": {"electrons_per_atom": 2.5, "centre_eV": -2.84, "lower_mark_eV": -7.4, "upper_mark_eV": -0.4}}, "states_at_the_fermi_level_per_eV_per_atom": 0.5, "mean_states_per_eV_per_atom_in_ranges_from_the_fermi_level": {"−1.5 to 0 eV": 0.52, "−0.3 to 0 eV": 0.51, "0 to 0.3 eV": 0.45, "0 to 1.5 eV": 0.37}, "shares_at_the_fermi_level_percent": {"Al 3p": 45, "Ba 5d": 35, "Pt 5d": 5, "Au 5d": 2, "the rest": 13}, "states_at_the_fermi_level_per_eV_per_atom_of_its_element": {"Ba 5d": 0.69, "Pt 5d": 0.2, "Au 5d": 0.076, "Al 3p": 0.44}}, "ground_state": {"method": "r²SCAN", "program": "our DFT code", "energy_above_hull_meV_per_atom": 16, "magnetic_order": "none"}, "notes_on_the_results": {"notes": ["Within 1.5 eV of the Fermi level the density of states, per eV and atom and averaged over about 0.1 eV, is highest (0.65) at −1.10 eV. It stays above half of that from −1.98 to +0.78 eV, which reaches beyond those 1.5 eV. Within 1.5 eV of the Fermi level it is lowest (0.27) at +0.95 eV."]}, "run_times": {"this_property": ["Our DFT code, r²SCAN single point with density of states, 2 runs (8 atoms, 405 k-points, 2,304-point k-mesh for the density of states): 37 to 45 s each on 16 vCPUs (AMD EPYC).", "Of these, the runs added for the analysis of the shells (methods run: r²SCAN) used 9.9 vCPU-minutes.", "Of these, the runs added for the analysis of the Fermi level (methods run: r²SCAN) used 12 vCPU-minutes.", "A calculation may also rest on runs that weren't added for it."]}}